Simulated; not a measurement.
{"formula": "KNp2Se6", "space_group": "Immm", "property": "Bader charges", "method": {"name": "r²SCAN+rVV10, with Bader's analysis of the density", "program": "our DFT code", "known_error": "In our tests on over 100 crystals, our DFT code's and VASP's mean charges of an element differed by 0.01 e in the median, and by about 0.3 e at most, in perchlorates, where our DFT code's match a calculation with all the electrons."}, "notes": ["Sites are numbered by element in the order of the structure's list, and are given only where an element's atoms differ by 0.05 e or more.", "A Bader charge is not an oxidation state: in a salt it's usually smaller, and in an alloy it also counts how the atoms share the space.", "Our own script averages the atoms' charges, and gives any maximum of the density on a bond between two like atoms of a non-metal or metalloid to those atoms.", "Electrons between the atoms, as in an electride, count as an atom's unless the density has a maximum there.", "The values leave out spin–orbit coupling.", "The remaining notes are on the crystal's structure and ground state.", "A partly filled 5f shell has several states in r²SCAN, and a calculation can end in one that is up to 0.1 eV per atom above the lowest, with another gap and another ranking of the magnetic orders.", "The ground state's moments on neptunium are the spins alone, without the orbital moments that spin–orbit coupling brings. The real moments on neptunium, and their order, may be quite different, or they may vanish.", "r²SCAN puts the filled 5f levels of neptunium too high and the empty ones too low, which can close a gap, and then makes its magnetic order unreliable.", "r²SCAN+rVV10 can give a metal moments that are too large, or that the real one lacks, and can choose the wrong order."], "caution": "The crystal's structure or ground state is in some doubt; see the notes after the results.", "values": {"mean_charges_e": {"K": 0.82, "Np": 1.83, "Se": -0.75}, "charges_of_unlike_sites_e": {"Se1": -1.05, "Se2": -0.6}, "mean_basin_volumes_Å3": {"K": 21.5, "Np": 20.1, "Se": 31.2}}, "structure": {"cell": {"a": 4.155, "b": 5.699, "c": 21.172}, "sites": [["K", "2a", 0, 0, 0], ["Np", "4j", 0.5, 0, 0.3162], ["Se", "4i", 0, 0, 0.2205], ["Se", "8l", 0, 0.2081, 0.4]], "relaxed_in": "r²SCAN+rVV10", "starting_structure": "a measured one from the Crystallography Open Database"}, "ground_state": {"method": "r²SCAN+rVV10", "program": "our DFT code", "energy_above_hull_meV_per_atom": 0, "magnetic_order": "ferromagnetic", "kind_of_order_is_decided_in_this_method": false}, "notes_on_the_results": {"notes": ["The remaining notes are on the crystal's structure and ground state.", "The magnetic order is undecided, since an order that lay near or below parallel spins in rougher runs has no final run on this structure.", "A distortion to a lower symmetry shifts atoms by up to 0.03 Å, which is averaged out in the structure that is given."]}, "run_times": {"this_property": ["Our DFT code, r²SCAN+rVV10 single point with Bader charges (18 atoms, 192 k-points, spin-polarised): 5.6 min on 16 vCPUs (AMD EPYC)."]}}